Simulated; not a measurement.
{"formula": "K2AgCuF6", "space_group": "Fm-3m", "property": "relaxed structure and formation energy", "method": {"name": "r²SCAN", "program": "dft", "known_error": "On oxides and halides in our tests, it missed measured formation enthalpies by 0.07 eV per atom and volumes by 1% on average. Its competing phases and elements may have used any of our builds. Put on one zero, their energies agreed within 0.13 meV per atom in nine of ten, but about one magnetic run in fifty ended in another state."}, "notes": ["A learned potential took the relaxation's first steps, and DFT finished it. No distortion of lower symmetry was looked for, except any that an order of spins or orbitals brings, so the crystal may be unstable against one.", "The hull is built from a list of measured and predicted phases of these elements, in the same method. Most of those were relaxed by a learned potential and then loosely by DFT, which in a few left the potential's cell as it was.", "In our tests the cohesive energies of 22 transition metals missed by 0.4 eV per atom on average, and a compound carries its elements' errors in proportion.", "The formation energy is relative to bcc K, fcc Ag, fcc Cu and F₂ molecules.", "A non-collinear magnetic order, of which none was calculated, may be lower.", "Its gap is called direct or indirect in the zone of the magnetic cell, which is twice as large as the crystal's primitive cell and folds its bands.", "r²SCAN can choose the wrong magnetic order, or give one to a crystal that really has none."], "caution": "Some of these results are doubtful; see the notes after them.", "values": {"formation_energy_eV_per_atom": -2.243, "energy_above_hull_meV_per_atom": 0, "cohesive_energy_eV_per_atom": 3.62, "band_gap_eV": 0.37, "gap_is_direct": true, "least_direct_gap_eV": 0.37, "density_g_per_cm3": 4.12, "volume_Å3_per_atom": 14.65, "magnetic_order": "antiferromagnetic", "kind_of_order_is_decided_in_this_method": true, "net_moment_μB_per_formula_unit": 0.0, "dimensions_of_bonding": 3, "is_polar": false, "nearest_neighbours_Å": {"Cu–F": 1.92, "Ag–F": 2.26, "K–F": 2.96}, "neighbours": {"K": "12 F at 2.96 Å [KF₁₂ cuboctahedron]", "Ag": "6 F at 2.26 Å [AgF₆ octahedron]", "Cu": "6 F at 1.92 Å [CuF₆ octahedron]", "F": "1 Cu at 1.92 Å, 1 Ag at 2.26 Å (Cu–F–Ag 180°) and 4 K at 2.96 Å"}, "shortest_distances_of_other_pairs_Å": {"K–Ag": 3.62, "K–Cu": 3.62}, "lowest_mixture_of_other_formulas": [{"formula": "KAgF3", "space_group": "Pnma", "share_of_atoms": 0.5, "formation_energy_eV_per_atom": -2.045, "structure_is_from": "the Materials Project"}, {"formula": "KCuF3", "space_group": "I4/mcm", "share_of_atoms": 0.5, "formation_energy_eV_per_atom": -2.39, "structure_is_from": "the Materials Project"}], "energy_above_that_mixture_meV_per_atom": -25}, "structure": {"cell": {"a": 8.368}, "sites": [["K", "8c", 0.25, 0.25, 0.25], ["Ag", "4a", 0, 0, 0], ["Cu", "4b", 0.5, 0.5, 0.5], ["F", "24e", 0.2702, 0, 0]], "relaxed_in": "r²SCAN", "before_relaxation": {"source": "a calculated one from the Open Quantum Materials Database", "space_group": "Fm-3m", "cell": {"a": 8.237}, "sites": [["K", "8c", 0.25, 0.25, 0.25], ["Ag", "4a", 0, 0, 0], ["Cu", "4b", 0.5, 0.5, 0.5], ["F", "24e", 0.2638, 0, 0]]}}, "notes_on_the_results": {"notes": ["Through its 6 F, Ag shares corners with 6 Cu. Through its 6 F, Cu shares corners with 6 Ag. That count leaves out K.", "Another structure of this formula, one from OQMD in space group P2_1/c, lies 1 meV per atom below the crystal, which counts as a tie, and has nearly the same volume.", "Without a U, the gap in r²SCAN of a compound with moments on an open d shell can be several times too narrow."]}, "run_times": {"relaxation_and_ground_state": ["The learned potential PET-MAD, first guess at the structure, which DFT may not use (10 atoms): 12 s on 4 vCPUs (AMD EPYC).", "r²SCAN single point, 9 runs: from 9 s (10 atoms, 5×5×5 k-mesh, light settings) to 25 s (20 atoms, 64 k-points, spin-polarised, light settings) on 4 vCPUs (Intel Xeon), summing to 2.5 min.", "r²SCAN single point (20 atoms, 196 k-points, spin-polarised): 9 s on 16 vCPUs (AMD EPYC).", "r²SCAN relaxation (10 atoms, 7×7×7 k-mesh, spin-polarised, 5 steps): 7 s on 16 vCPUs (AMD EPYC).", "r²SCAN single point (10 atoms, 5×5×5 k-mesh, spin-polarised, light settings): 15 s on 4 vCPUs (Intel Xeon).", "r²SCAN single point with band energies, 3 runs (20 atoms, 196 k-points, spin-polarised): from 14 s (bands at 32 k-points) to 18 s (bands at 11 k-points) on 16 vCPUs, summing to 49 s.", "Together these used 29 vCPU-minutes."]}}